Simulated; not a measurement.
{"formula": "CuScSe2", "space_group": "C2/m", "property": "relaxed structure and formation energy", "method": {"name": "r²SCAN", "program": "dft", "known_error": "On compounds other than oxides and halides in our tests, it missed measured formation enthalpies by 0.06 eV per atom and volumes by 1.6% on average. Its competing phases and elements may have used any of our builds. Put on one zero, their energies agreed within 0.13 meV per atom in nine of ten, but about one magnetic run in fifty ended in another state."}, "notes": ["A learned potential took the relaxation's first steps, and DFT finished it. No distortion of lower symmetry was looked for, except any that an order of spins or orbitals brings, so the crystal may be unstable against one.", "The hull is built from a list of measured and predicted phases of these elements, in the same method. Most of those were relaxed by a learned potential and then loosely by DFT, which in a few left the potential's cell as it was.", "In our tests the cohesive energies of 22 transition metals missed by 0.4 eV per atom on average, and a compound carries its elements' errors in proportion.", "A label such as Se1 counts that element's sites, in the structure's order.", "The formation energy is relative to fcc Cu, hcp Sc (ferromagnetic in r²SCAN, unlike the real metal; the moments lower that metal by about 40 meV per Sc atom) and trigonal Se.", "The relaxed crystal is itself among the listed phases, one from the Materials Project.", "r²SCAN puts Cu's and Ag's filled d levels too high, so such a compound's gap is typically 0.6 to 1.1 eV too narrow, and can close."], "caution": "Some of these results are doubtful; see the notes after them.", "structure": {"cell": {"a": 14.279, "b": 3.897, "c": 6.72, "beta": 117.37}, "sites": [["Cu", "4i", 0.061, 0, 0.3972], ["Sc", "4i", 0.2572, 0, 0.2658], ["Se", "4i", 0.1302, 0, 0.8047], ["Se", "4i", 0.3734, 0, 0.7131]], "relaxed_in": "r²SCAN", "before_relaxation": {"source": "a calculated one from the Materials Project", "space_group": "C2/m", "cell": {"a": 14.291, "b": 3.901, "c": 6.723, "beta": 117.29}, "sites": [["Cu", "4i", 0.0609, 0, 0.3966], ["Sc", "4i", 0.2572, 0, 0.2654], ["Se", "4i", 0.1298, 0, 0.8047], ["Se", "4i", 0.3731, 0, 0.7128]]}}, "values": {"formation_energy_eV_per_atom": -1.293, "energy_above_hull_meV_per_atom": 0, "cohesive_energy_eV_per_atom": 4.54, "band_gap_eV": 0.9, "gap_is_direct": false, "least_direct_gap_eV": 0.97, "density_g_per_cm3": 5.33, "volume_Å3_per_atom": 20.76, "magnetic_order": "none", "dimensions_of_bonding": 3, "is_polar": false, "nearest_neighbours_Å": {"Cu–Se": 2.42, "Sc–Se": 2.68}, "neighbours": {"Cu": "4 Se (2 at 2.42, 1 at 2.43 and 1 at 2.45 Å), 1 Cu at 2.67 Å and 3 Sc (2 at 3.20 and 1 at 3.30 Å) [CuSe₄ tetrahedron, angles 107 to 113°]", "Sc": "6 Se at 2.68 to 2.78 Å and 3 Cu (2 at 3.20 and 1 at 3.30 Å) [ScSe₆ octahedron, angles 87 to 95°]", "Se1": "2 Cu at 2.43 and 2.45 Å (67° apart) and 3 Sc (2 at 2.70 and 1 at 2.78 Å)", "Se2": "2 Cu at 2.42 Å (107° apart) and 3 Sc (1 at 2.68 and 2 at 2.74 Å)"}, "shortest_distances_of_other_pairs_Å": {"Sc–Sc": 3.79}, "lowest_mixture_of_other_formulas": [{"formula": "Sc2Se3", "space_group": "Fddd", "share_of_atoms": 0.625, "formation_energy_eV_per_atom": -1.97, "structure_is_from": "the Materials Project"}, {"formula": "Cu3Se2", "space_group": "P-42_1m", "share_of_atoms": 0.312, "formation_energy_eV_per_atom": -0.191, "structure_is_from": "the Materials Project"}, {"formula": "Cu", "share_of_atoms": 0.062}], "energy_above_that_mixture_meV_per_atom": -2}, "measured": ["Measured on CuScSe2 (trigonal, P-3): density 5.39 g/cm³ (X-ray)."], "notes_on_the_results": {"notes": ["Through its 4 Se, Cu shares edges with 1 Cu and 3 Sc, and corners with 2 Cu (Cu–Se–Cu 107°) and 6 Sc. Through its 6 Se, Sc shares edges with 3 Cu and 6 Sc, and corners with 6 Cu.", "Another structure of this formula, one from the Materials Project in space group P2_1/c, lies 2 meV per atom above the crystal, which counts as a tie, and has nearly the same volume.", "No moments survive from a start with parallel spins.", "The band gap is indirect, from Γ to the zone-boundary point k = (0.5, 0.5, −0.5). The least direct gap lies at Γ. Here k is in the reciprocal axes of the conventional cell."]}, "run_times": {"relaxation_and_ground_state": ["r²SCAN single point, 3 runs (8 atoms): from 8 s (60 k-points, spin-polarised) to 11 s (240 k-points) on 4 vCPUs (AMD EPYC), summing to 30 s.", "r²SCAN relaxation (8 atoms, 120 k-points, 4 steps): 5 s on 16 vCPUs (AMD EPYC).", "r²SCAN single point with band energies (8 atoms, 135 k-points, bands at 214 k-points): 13 s on 16 vCPUs (AMD EPYC).", "r²SCAN single point with band energies (8 atoms, 135 k-points, bands at 13 k-points): 12 s on 4 vCPUs (AMD EPYC).", "Together these used 7.6 vCPU-minutes."]}}